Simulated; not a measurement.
{"material": "amorphous Zr₆₀La₂₁Ta₁₉ oxide", "family": "amorphous high-κ oxides", "design": {"base": "Zr", "second": "La", "second_percent": 21, "third": "Ta", "third_percent": 19, "fourth": null, "fourth_percent": 0, "nitrogen": 0}, "nominal_atomic_percent": {"La": 7.02, "O": 66.56, "Ta": 6.35, "Zr": 20.07}, "method": "One cell of this glass, which learned potentials quenched from the melt and DFT then relaxed. One cell's values scatter about the glass's. Springs kept the hot anions from pairing. So fast a quench leaves more disorder than a real glass has, and the composition may really crystallise or unmix. VASP then calculated the cells in r²SCAN+rVV10 at one k-point, without spin. A cell counts as relaxed if no force is over 0.15 eV/Å. A learned potential proposes how the ions follow a strain or a field, and directions in which it slides are pinned. That can leave one cell's modulus a fifth too high. The moduli are Voigt's averages, an upper bound. Neighbours are counted within 1.32 times the cation's usual distance to its three nearest anions, and their means are over the cations. The mean bond length averages each kind of bond's median. The formation energy is from the elements' crystals and molecules, whose runs had their own cutoff and k-meshes, with no correction. The electrons' responses are plain r²SCAN's. The spectrum is of independent electrons on a finer mesh, with the empty bands raised by HSE06's shift. Tauc's line is fitted where α is 30,000 to 200,000 per cm, and no gap is given where it ends well below the cells' lowest transitions. The index is at 633 nm, from ε∞ in a finite field, with that spectrum's dispersion.", "check_against_measurements": {"summary": "Against measurements on dense films and bulk glasses of oxides and oxynitrides, this method's mean error, and its root-mean-square error in a change, were: density 1% low and 5% (45 cases); Young's modulus 18% low and 21% (29 cases); index 1% high and 3% (34 cases); dielectric constant κ 3% low and 37% (76 cases); Tauc gap 13% low and 23% (31 cases, and 1 with no value). Over amorphous materials of all sorts, they were 1% high and 2% for 50 bond lengths, and 1% high and 13% for 53 coordination numbers. No formation energy or thermal conductivity was compared.", "properties": {"density": {"bar": "met", "least_change_taken_as_resolved": "12%"}, "Young's modulus": {"bar": "missed, with an error in a change of 21% (23% among films), against a bar of 11% and 64% for predicting no change", "least_change_taken_as_resolved": "26%"}, "refractive index": {"bar": "missed, with an error in a change of 4.1% among films, against a bar of 3.5% and 19% for predicting no change", "least_change_taken_as_resolved": "7%"}, "dielectric constant κ": {"bar": "missed, with an error in a change of 37% (45% among films), against a bar of 15% and 90% for predicting no change", "least_change_taken_as_resolved": "57%"}, "Tauc gap": {"bar": "missed, with an error in a change of 23%, against a bar of 9% and 39% for predicting no change", "least_change_taken_as_resolved": "26%"}, "mean bond length": {"bar": "missed, with an error in a change of 2.7% among films, against a bar of 2% and 22% for predicting no change", "least_change_taken_as_resolved": "4%"}, "mean coordination number": {"bar": "missed, with an error in a change of 13% (15% among films), against a bar of 10% and 69% for predicting no change", "least_change_taken_as_resolved": "17%"}}}, "known_limit": "In the comparison with measurements, five of nine films with much La or Zr had a calculated κ of 1.6 to 1.8 times the measured one, though two of LaLuO₃ had a third too little. So a rise in κ that comes from adding either may not be real.", "atoms_in_the_cell": {"La": 8, "O": 67, "Ta": 6, "Zr": 20}, "density_g_per_cm3": 6.142, "youngs_modulus_gpa": 129.271, "mean_coordination": 6.471, "mean_bond_length_angstrom": 2.203, "formation_energy_ev_per_atom": -3.586, "bulk_modulus_gpa": 122.979, "shear_modulus_gpa": 48.789, "failures": [], "structure_from_the_learned_potential": {"cubic_cell_side_angstrom": 11.18, "positions_angstrom": {"La": [[3.511, 7.414, 5.939], [6.76, 1.517, 3.607], [2.821, 1.679, 8.905], [5.36, 2.323, 0.139], [1.642, 4.063, 6.032], [6.179, 4.721, 5.517], [7.008, 1.474, 7.655], [0.618, 6.225, 3.029]], "O": [[1.103, 3.533, 8.516], [0.3, 10.449, 4.286], [4.881, 0.022, 1.104], [1.789, 6.097, 7.317], [9.374, 3.537, 9.776], [0.042, 8.246, 2.034], [4.751, 5.708, 7.212], [7.521, 5.861, 9.286], [11.032, 3.967, 4.588], [8.955, 8.801, 9.794], [3.467, 2.703, 6.998], [7.765, 8.633, 1.292], [9.825, 2.721, 1.276], [2.742, 2.32, 11.148], [8.822, 10.855, 0.1], [5.211, 5.948, 3.604], [9.925, 5.081, 2.27], [3.526, 3.249, 4.512], [1.717, 3.906, 2.31], [6.564, 7.795, 5.44], [4.781, 3.834, 9.659], [6.727, 3.979, 7.809], [0.802, 1.062, 7.57], [0.398, 9.978, 0.243], [7.369, 1.851, 10.006], [6.519, 10.259, 2.885], [1.613, 8.691, 6.358], [5.358, 6.936, 9.769], [4.991, 0.26, 6.577], [5.916, 2.432, 5.579], [2.429, 0.522, 5.552], [6.222, 9.313, 10.451], [7.582, 4.219, 0.634], [4.758, 8.887, 7.465], [7.766, 6.485, 3.432], [7.694, 3.773, 3.651], [10.782, 6.923, 5.274], [0.038, 9.525, 8.234], [4.995, 0.604, 9.357], [3.307, 8.773, 10.59], [8.258, 5.484, 6.191], [6.102, 6.575, 0.965], [0.838, 7.444, 9.456], [9.264, 0.504, 8.741], [4.732, 9.21, 4.414], [0.877, 0.999, 2.011], [2.624, 10.478, 8.785], [7.396, 1.324, 1.276], [3.031, 5.833, 10.261], [2.471, 9.861, 2.552], [9.17, 1.421, 3.856], [10.919, 1.591, 10.496], [9.189, 6.816, 0.189], [9.973, 10.612, 6.344], [2.472, 5.755, 4.528], [2.965, 6.303, 1.812], [7.429, 11.142, 5.349], [7.306, 10.059, 7.768], [9.227, 2.869, 7.233], [9.834, 10.346, 2.328], [10.488, 5.735, 8.191], [8.45, 8.865, 4.125], [9.257, 8.139, 7.061], [5.175, 3.709, 2.122], [0.397, 4.595, 11.077], [4.467, 0.728, 3.741], [4.865, 8.568, 1.898]], "Ta": [[4.298, 10.258, 2.721], [0.6, 10.398, 2.365], [3.989, 1.588, 5.535], [5.587, 5.239, 8.813], [8.911, 1.556, 11.054], [9.155, 9.82, 8.188]], "Zr": [[1.041, 2.719, 0.83], [4.048, 7.094, 0.363], [6.873, 10.463, 0.879], [6.085, 9.742, 6.069], [8.774, 4.703, 8.013], [0.906, 10.607, 6.351], [1.344, 5.415, 9.411], [9.686, 3.326, 3.364], [4.603, 9.83, 9.212], [0.143, 7.445, 7.287], [1.411, 9.293, 9.865], [6.46, 8.067, 3.282], [7.254, 7.472, 10.608], [9.517, 4.81, 0.284], [6.767, 5.047, 2.229], [10.626, 2.163, 8.518], [3.516, 4.678, 3.016], [9.762, 8.853, 0.752], [8.782, 7.185, 5.238], [9.305, 10.659, 4.421]]}}, "structure_relaxed_by_dft": {"cubic_cell_side_angstrom": 11.126, "positions_angstrom": {"La": [[3.521, 7.441, 5.907], [6.747, 1.571, 3.59], [2.811, 1.655, 8.888], [5.348, 2.293, 0.163], [1.707, 4.043, 5.997], [6.055, 4.759, 5.538], [6.877, 1.489, 7.604], [0.633, 6.183, 3.04]], "O": [[1.117, 3.538, 8.44], [0.282, 10.384, 4.332], [4.859, 0.006, 1.03], [1.714, 6.044, 7.275], [9.309, 3.471, 9.75], [0.094, 8.19, 2.043], [4.547, 5.652, 7.2], [7.346, 5.786, 9.298], [11.018, 3.996, 4.587], [8.897, 8.781, 9.773], [3.478, 2.634, 6.97], [7.71, 8.588, 1.294], [9.84, 2.718, 1.262], [2.764, 2.241, 0.028], [8.879, 10.806, 0.164], [5.225, 5.982, 3.457], [9.876, 5.073, 2.257], [3.537, 3.27, 4.489], [1.699, 3.862, 2.335], [6.338, 7.5, 5.46], [4.765, 3.637, 9.577], [6.562, 4.036, 7.762], [0.802, 1.073, 7.54], [0.396, 9.924, 0.29], [7.313, 1.784, 9.981], [6.438, 10.252, 2.837], [1.582, 8.617, 6.342], [5.337, 7.092, 9.654], [5.022, 0.192, 6.396], [5.863, 2.467, 5.539], [2.399, 0.519, 5.5], [6.232, 9.347, 10.384], [7.605, 4.18, 0.631], [4.809, 8.857, 7.338], [7.81, 6.549, 3.366], [7.702, 3.797, 3.666], [10.664, 6.932, 5.234], [0.024, 9.426, 8.229], [4.962, 0.585, 9.213], [3.302, 8.758, 10.526], [8.208, 5.427, 6.157], [6.099, 6.527, 0.907], [0.905, 7.375, 9.477], [9.241, 0.52, 8.787], [4.759, 9.172, 4.352], [0.816, 0.953, 2.036], [2.604, 10.381, 8.648], [7.42, 1.341, 1.295], [3.323, 5.706, 9.916], [2.459, 9.808, 2.595], [9.187, 1.422, 3.832], [10.952, 1.612, 10.418], [9.166, 6.783, 0.174], [9.923, 10.588, 6.383], [2.534, 5.762, 4.447], [2.94, 6.174, 1.626], [7.431, 0.147, 5.377], [7.273, 10.028, 7.722], [9.102, 2.86, 7.228], [9.724, 10.138, 2.454], [10.357, 5.712, 8.241], [7.996, 8.968, 4.48], [9.157, 8.089, 7.066], [5.227, 3.667, 2.153], [0.475, 4.586, 11.015], [4.41, 0.799, 3.635], [4.788, 8.503, 1.84]], "Ta": [[4.296, 10.258, 2.667], [0.59, 10.287, 2.421], [3.988, 1.547, 5.481], [5.328, 5.251, 8.848], [8.906, 1.562, 10.979], [9.122, 9.807, 8.163]], "Zr": [[1.048, 2.648, 0.853], [4.1, 7.112, 0.342], [6.9, 10.443, 0.864], [6.221, 9.622, 5.942], [8.613, 4.686, 8.014], [0.937, 10.545, 6.365], [1.432, 5.384, 9.343], [9.684, 3.323, 3.365], [4.617, 9.755, 9.1], [0.085, 7.383, 7.267], [1.412, 9.256, 9.837], [6.324, 7.966, 3.24], [7.24, 7.48, 10.505], [9.539, 4.796, 0.259], [6.815, 5.028, 2.212], [10.572, 2.186, 8.453], [3.52, 4.634, 2.947], [9.718, 8.784, 0.767], [8.654, 7.13, 5.241], [9.229, 10.647, 4.466]]}}, "run_times": ["melt and quench on the learned potential PET-MAD-S 1.6 (with VASP's single points, to correct its pressure), 6 runs (96 to 104 atoms): 5,587 to 6,894 s each on 4 vCPUs (AMD EPYC).", "r²SCAN+rVV10 relaxation in VASP, 6 runs (96 to 104 atoms): 626 to 1,933 s each on 16 vCPUs (AMD EPYC, Intel Xeon).", "r²SCAN response to a field in VASP, 4 runs (96 to 104 atoms): 2,061 to 3,546 s each on 16 vCPUs (AMD EPYC, Intel Xeon).", "r²SCAN+rVV10 force constants in VASP, 4 runs (96 to 104 atoms): 704 to 925 s each on 16 vCPUs (AMD EPYC).", "r²SCAN+rVV10 elastic constants in VASP, 6 runs (96 to 104 atoms): 817 to 2,073 s each on 16 vCPUs (AMD EPYC, Intel Xeon).", "HSE06 levels in VASP, 4 runs (96 to 104 atoms): 219 to 575 s each on 16 vCPUs (AMD EPYC, Intel Xeon).", "r²SCAN optical spectrum in VASP, 4 runs (96 to 104 atoms): 661 to 1,776 s each on 16 vCPUs (AMD EPYC, Intel Xeon)."]}